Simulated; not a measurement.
{"material": "amorphous Si₇₉B₂₁ oxide", "family": "silicate glasses and oxynitrides", "design": {"base": "Si", "second": "B", "second_percent": 21, "third": null, "third_percent": 0, "fourth": null, "fourth_percent": 0, "nitrogen": 0}, "nominal_atomic_percent": {"B": 7.25, "O": 65.46, "Si": 27.29}, "method": "One cell of this glass, which learned potentials quenched from the melt and DFT then relaxed. One cell's values scatter about the glass's. Springs kept the hot anions from pairing. So fast a quench leaves more disorder than a real glass has, and the composition may really crystallise or unmix. VASP then calculated the cells in r²SCAN+rVV10 at one k-point, without spin. A cell counts as relaxed if no force is over 0.15 eV/Å. A learned potential proposes how the ions follow a strain or a field, and directions in which it slides are pinned. That can leave one cell's modulus a fifth too high. The moduli are Voigt's averages, an upper bound. Neighbours are counted within 1.32 times the cation's usual distance to its three nearest anions, and their means are over the cations. The mean bond length averages each kind of bond's median. The formation energy is from the elements' crystals and molecules, whose runs had their own cutoff and k-meshes, with no correction. The electrons' responses are plain r²SCAN's. The spectrum is of independent electrons on a finer mesh, with the empty bands raised by HSE06's shift. Tauc's line is fitted where α is 30,000 to 200,000 per cm, and no gap is given where it ends well below the cells' lowest transitions. The index is at 633 nm, from ε∞ in a finite field, with that spectrum's dispersion.", "check_against_measurements": {"summary": "Against measurements on dense films and bulk glasses of oxides and oxynitrides, this method's mean error, and its root-mean-square error in a change, were: density 1% low and 5% (45 cases); Young's modulus 18% low and 21% (29 cases); index 1% high and 3% (34 cases); dielectric constant κ 3% low and 37% (76 cases); Tauc gap 13% low and 23% (31 cases, and 1 with no value). Over amorphous materials of all sorts, they were 1% high and 2% for 50 bond lengths, and 1% high and 13% for 53 coordination numbers. No formation energy or thermal conductivity was compared.", "properties": {"density": {"bar": "met", "least_change_taken_as_resolved": "12%"}, "Young's modulus": {"bar": "missed, with an error in a change of 21% (23% among films), against a bar of 11% and 64% for predicting no change", "least_change_taken_as_resolved": "26%"}, "refractive index": {"bar": "missed, with an error in a change of 4.1% among films, against a bar of 3.5% and 19% for predicting no change", "least_change_taken_as_resolved": "7%"}, "dielectric constant κ": {"bar": "missed, with an error in a change of 37% (45% among films), against a bar of 15% and 90% for predicting no change", "least_change_taken_as_resolved": "45%"}, "Tauc gap": {"bar": "missed, with an error in a change of 23%, against a bar of 9% and 39% for predicting no change", "least_change_taken_as_resolved": "26%"}, "mean bond length": {"bar": "missed, with an error in a change of 2.7% among films, against a bar of 2% and 22% for predicting no change", "least_change_taken_as_resolved": "4%"}, "mean coordination number": {"bar": "missed, with an error in a change of 13% (15% among films), against a bar of 10% and 69% for predicting no change", "least_change_taken_as_resolved": "17%"}}}, "caution": "Some of these results are doubtful; see the notes after them.", "atoms_in_the_cell": {"B": 8, "O": 68, "Si": 28}, "density_g_per_cm3": 2.296, "youngs_modulus_gpa": 61.736, "mean_coordination": 3.778, "mean_bond_length_angstrom": 1.577, "formation_energy_ev_per_atom": -2.857, "bulk_modulus_gpa": 33.997, "shear_modulus_gpa": 25.781, "failures": [], "structure_from_the_learned_potential": {"cubic_cell_side_angstrom": 11.286, "positions_angstrom": {"B": [[11.019, 0.988, 3.523], [6.221, 8.678, 9.298], [0.601, 4.8, 2.573], [11.04, 9.988, 7.306], [4.108, 2.111, 4.193], [3.977, 9.632, 9.755], [9.663, 10.12, 11.214], [5.885, 0.493, 3.788]], "O": [[0.285, 9.804, 8.554], [0.949, 3.789, 1.723], [9.024, 11.074, 10.48], [6.909, 9.715, 9.776], [6.913, 7.657, 8.727], [0.46, 11.162, 3.192], [3.942, 4.039, 10.435], [9.971, 10.813, 7.164], [9.368, 2.814, 9.06], [8.112, 0.611, 5.614], [1.542, 5.82, 2.595], [3.332, 5.666, 5.662], [10.784, 10.515, 0.63], [9.429, 7.415, 2.238], [9.234, 8.254, 4.751], [2.115, 0.402, 7.725], [0.202, 2.3, 7.675], [10.764, 1.866, 2.518], [8.449, 3.574, 0.168], [1.776, 1.324, 1.248], [5.629, 5.772, 9.803], [7.098, 7.173, 5.73], [5.393, 1.64, 4.303], [4.84, 8.634, 9.404], [3.846, 5.988, 0.735], [10.456, 4.76, 7.36], [1.118, 0.676, 9.82], [4.398, 0.907, 1.26], [3.211, 7.789, 2.367], [0.092, 6.727, 8.739], [7.27, 8.801, 3.023], [3.8, 3.286, 4.793], [7.021, 0.355, 2.993], [2.664, 9.529, 9.405], [8.54, 5.151, 5.038], [0.395, 6.785, 6.052], [2.886, 5.377, 8.238], [4.084, 5.362, 3.195], [2.839, 10.347, 2.415], [6.558, 0.764, 10.767], [2.264, 2.952, 8.976], [8.31, 6.261, 0.233], [4.326, 10.751, 10.427], [0.347, 9.384, 6.246], [5.906, 10.053, 1.161], [3.135, 1.477, 3.481], [9.167, 8.834, 0.01], [10.691, 4.769, 3.323], [9.58, 9.93, 2.799], [9.362, 7.271, 7.15], [6.152, 4.695, 0.766], [2.543, 7.793, 6.951], [0.752, 8.821, 2.229], [5.267, 10.523, 3.823], [1.572, 5.228, 10.397], [9.2, 2.71, 6.497], [7.824, 9.48, 6.666], [5.872, 4.906, 5.07], [10.954, 6.926, 0.09], [10.876, 2.428, 11.252], [10.348, 4.791, 10.187], [7.691, 0.357, 8.249], [8.17, 4.848, 2.448], [1.995, 8.569, 4.502], [7.049, 5.269, 7.442], [10.541, 1.144, 4.773], [8.739, 2.837, 3.971], [4.908, 6.716, 7.413]], "Si": [[1.603, 10.649, 8.947], [3.376, 6.407, 7.097], [6.413, 10.111, 2.688], [6.131, 6.283, 8.36], [9.469, 7.348, 0.612], [3.003, 0.648, 2.095], [4.909, 5.145, 11.118], [9.753, 3.349, 10.535], [8.385, 8.062, 6.118], [7.761, 4.856, 0.892], [2.665, 4.408, 9.509], [10.708, 6.36, 7.294], [4.298, 4.816, 4.694], [0.477, 2.295, 1.312], [9.117, 1.825, 5.167], [9.106, 4.403, 3.682], [5.33, 0.017, 0.27], [3.12, 6.184, 2.191], [11.063, 10.097, 2.172], [8.383, 10.975, 6.932], [2.222, 8.923, 2.933], [1.415, 1.681, 8.533], [8.864, 8.557, 3.227], [7.148, 5.552, 5.805], [7.557, 11.175, 9.801], [0.147, 5.957, 10.164], [10.142, 3.197, 7.678], [1.331, 8.134, 5.91]]}}, "structure_relaxed_by_dft": {"cubic_cell_side_angstrom": 11.236, "positions_angstrom": {"B": [[10.969, 0.978, 3.501], [6.203, 8.643, 9.284], [0.6, 4.787, 2.565], [10.963, 9.947, 7.28], [4.083, 2.1, 4.203], [3.95, 9.581, 9.739], [9.636, 10.09, 11.148], [5.878, 0.503, 3.784]], "O": [[0.238, 9.749, 8.54], [0.942, 3.779, 1.708], [8.992, 11.056, 10.43], [6.881, 9.701, 9.736], [6.906, 7.625, 8.713], [0.482, 11.109, 3.181], [3.934, 3.99, 10.391], [9.904, 10.782, 7.123], [9.281, 2.8, 9.011], [8.038, 0.598, 5.557], [1.54, 5.806, 2.59], [3.322, 5.675, 5.625], [10.767, 10.464, 0.609], [9.401, 7.381, 2.221], [9.2, 8.225, 4.736], [2.076, 0.354, 7.678], [0.178, 2.27, 7.648], [10.707, 1.845, 2.486], [8.406, 3.555, 0.187], [1.776, 1.325, 1.229], [5.616, 5.732, 9.77], [7.057, 7.132, 5.701], [5.379, 1.648, 4.296], [4.822, 8.582, 9.407], [3.813, 5.965, 0.716], [10.406, 4.729, 7.313], [1.115, 0.667, 9.792], [4.392, 0.935, 1.26], [3.24, 7.749, 2.385], [0.115, 6.692, 8.688], [7.242, 8.758, 3.003], [3.758, 3.263, 4.825], [7.009, 0.358, 2.969], [2.63, 9.465, 9.404], [8.52, 5.126, 5.032], [0.4, 6.749, 6.008], [2.885, 5.347, 8.199], [4.075, 5.296, 3.168], [2.849, 10.302, 2.38], [6.533, 0.805, 10.716], [2.271, 2.916, 8.899], [8.263, 6.24, 0.216], [4.3, 10.728, 10.369], [0.333, 9.342, 6.228], [5.882, 10.019, 1.137], [3.116, 1.467, 3.481], [9.129, 8.806, 11.227], [10.646, 4.752, 3.315], [9.552, 9.894, 2.774], [9.32, 7.241, 7.13], [6.113, 4.668, 0.788], [2.53, 7.775, 6.944], [0.772, 8.766, 2.213], [5.253, 10.475, 3.813], [1.561, 5.165, 10.353], [9.127, 2.686, 6.455], [7.764, 9.433, 6.643], [5.848, 4.857, 5.063], [10.916, 6.895, 0.087], [10.828, 2.419, 11.175], [10.28, 4.776, 10.124], [7.633, 0.385, 8.196], [8.129, 4.868, 2.449], [2.008, 8.559, 4.494], [7.045, 5.233, 7.428], [10.476, 1.137, 4.747], [8.677, 2.826, 3.926], [4.905, 6.694, 7.389]], "Si": [[1.57, 10.575, 8.925], [3.372, 6.394, 7.072], [6.387, 10.069, 2.667], [6.125, 6.251, 8.337], [9.427, 7.323, 0.595], [2.996, 0.658, 2.084], [4.884, 5.11, 11.075], [9.69, 3.334, 10.478], [8.341, 8.025, 6.096], [7.719, 4.844, 0.897], [2.661, 4.365, 9.458], [10.664, 6.326, 7.253], [4.274, 4.783, 4.683], [0.472, 2.288, 1.288], [9.044, 1.81, 5.121], [9.067, 4.392, 3.666], [5.309, 0.046, 0.258], [3.117, 6.149, 2.185], [11.04, 10.049, 2.152], [8.318, 10.932, 6.889], [2.239, 8.886, 2.921], [1.404, 1.65, 8.483], [8.836, 8.521, 3.21], [7.123, 5.511, 5.791], [7.527, 11.161, 9.75], [0.153, 5.923, 10.113], [10.072, 3.172, 7.636], [1.328, 8.105, 5.886]]}}, "notes_on_the_results": {"known_limit": "Over the 6 cells of amorphous Si₇₉B₂₁ oxide, 3 of the 44 B atoms have only two neighbours. The learned potential's fast quench often leaves such atoms, so boron's coordination here, and the properties that depend on it, needn't be a real glass's."}, "run_times": ["melt and quench on the learned potential PET-MAD-S 1.6 (with VASP's single points, to correct its pressure), 6 runs (96 to 104 atoms): 4,156 to 9,091 s each on 4 vCPUs (AMD EPYC, Intel Xeon).", "r²SCAN+rVV10 relaxation in VASP, 6 runs (96 to 104 atoms): 273 to 1,172 s each on 16 vCPUs (AMD EPYC, Intel Xeon).", "r²SCAN response to a field in VASP, 4 runs (96 to 101 atoms): 721 to 2,018 s each on 16 vCPUs (AMD EPYC, Intel Xeon).", "r²SCAN response to a field in VASP (again, by damped steps, as the Born charges had missed their sum rule), 3 runs (96 to 101 atoms): 879 to 1,903 s each on 16 vCPUs (AMD EPYC, Intel Xeon).", "r²SCAN+rVV10 force constants in VASP, 4 runs (96 to 101 atoms): 388 to 584 s each on 16 vCPUs (AMD EPYC, Intel Xeon).", "r²SCAN+rVV10 elastic constants in VASP, 6 runs (96 to 104 atoms): 499 to 1,132 s each on 16 vCPUs (AMD EPYC, Intel Xeon).", "HSE06 levels in VASP, 4 runs (96 to 101 atoms): 123 to 170 s each on 16 vCPUs (AMD EPYC, Intel Xeon).", "r²SCAN optical spectrum in VASP, 4 runs (96 to 101 atoms): 398 to 609 s each on 16 vCPUs (AMD EPYC)."]}